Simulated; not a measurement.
{"formula": "HfGeTe", "space_group": "P4/nmm", "property": "electric field gradients and quadrupole couplings", "method": {"name": "r²SCAN", "program": "dft", "known_error": "In our tests on 74 crystals, 83 quadrupole couplings of various elements lay typically 10% from the measured ones, and within 25% four times in five, though small ones can be far off."}, "notes": ["The gradients are for atoms at rest. Vzz is the tensor's principal value of largest size. A coupling is the size of eQVzz/h, for the isotope's tabulated quadrupole moment Q (Stone, IAEA, INDC(NDS)-0833, 2021).", "Spin–orbit coupling is left out, which can move the gradients at and beside Hf and Te. In our tests it moved some heavy elements' by next to nothing, and Bi's in Bi₂Se₃ by over half."], "caution": "Some of these results are doubtful; see the notes after them.", "values": {"sites": {"Hf": {"Vzz_1e21_V_per_m2": 4.38, "asymmetry": 0.0, "isotope": "177Hf", "quadrupole_coupling_size_MHz": 357, "highest_NQR_line_MHz": 76.5}, "Ge": {"Vzz_1e21_V_per_m2": -16.7, "asymmetry": 0.0, "Vzz_axis": "along c", "isotope": "73Ge", "quadrupole_coupling_size_MHz": 79.0, "highest_NQR_line_MHz": 13.2}, "Te": {"Vzz_1e21_V_per_m2": -6.01, "asymmetry": 0.0}}}, "structure": {"origin_choice": 2, "cell": {"a": 3.731, "c": 10.238}, "sites": [["Hf", "2c", 0.25, 0.25, 0.2075], ["Ge", "2a", 0.75, 0.25, 0], ["Te", "2c", 0.25, 0.25, 0.6617]], "relaxed_in": "r²SCAN", "starting_structure": "a measured one from the Crystallography Open Database"}, "ground_state": {"method": "r²SCAN", "program": "dft", "energy_above_hull_meV_per_atom": 0, "magnetic_order": "none"}, "notes_on_the_results": {"notes": ["By Löwdin's projections, Ge's p orbital along the axis of Vzz holds 1.20 electrons, and the two across it 0.83 each on average. These counts move charge from anions to cations, so they compare only between sites with like neighbours, and to about 0.03 electron. In our tests such counts followed large changes of a gradient, but not always those of about 10%.", "At Hf and Te, a coarser mesh of k-points may change the gradient by up to a quarter, or by 0.04 × 10²¹ V/m² where it is small.", "The remaining notes are on the crystal's structure and ground state.", "The crystal's relaxation moved far from the starting structure.", "Its volume ends 12% larger and its cell's c ends 20% longer than in the measured structure from which it began, which is beyond the usual error."]}, "run_times": {"this_property": ["r²SCAN single point with electric field gradients (6 atoms, 2,890 k-points): 14 s on 16 vCPUs (AMD EPYC).", "r²SCAN single point with electric field gradients (6 atoms, 1,296 k-points): 20 s on 4 vCPUs (AMD EPYC).", "r²SCAN single point (6 atoms, 600 k-points): 12 s on 4 vCPUs (AMD EPYC).", "Together these used 5.9 vCPU-minutes."]}}